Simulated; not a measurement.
{"step": "RuCl2(CO)3* + Si* → RuCl(CO)3* + SiCl*", "face": "Ru(0001)", "about": "Part of a network of reactions for the thermal atomic layer deposition of Ru on itself. The slab was cut from the crystal at rev-vdW-DF2's lattice (a = 2.711, c = 4.276 Å), and is 6.4 Å thick, with its lowest 50% of atoms held. In rev-vdW-DF2's tests of this slab with Cl, CO and an adatom, a finer k-mesh than the energies' moved an energy of adsorption by up to 0.01 eV (0.5%), a wider cell (where the site was the same) by 0.01 eV (0.6%), and more held layers by 0.07 eV (3.3%), where the percentages are of those energies' mean size.", "method": "Plane-wave PAW DFT in our DFT code. rev-vdW-DF2 made the structures and vibrations, from starts that learned potentials proposed, and r²SCAN+rVV10, optB88-vdW and RPBE are single points on those structures. optB88-vdW is close kin to rev-vdW-DF2, so their agreement shows little, and RPBE has no dispersion, so it binds large fragments too weakly. A star marks what is adsorbed. Each fragment is alone in its cell on a clean face, where a film that grows is crowded and rough. Energies are electronic, with no zero-point energy unless they say so. The slab is Ru100, with its lowest 50 atoms held, in a cell of 1.59 nm² by 25 Å, with a dipole correction. Its k-mesh is 2×2 shifted for structures and 3×3 shifted for energies, which are extrapolated from a Gaussian smearing of 0.2 eV. Each energy had a search for lower electronic states. rev-vdW-DF2's also tested for a magnet, and the other methods have spin only where it found one. Wavenumbers are with the slab held still, so by the reduced mass the stretch of a bond to one of its atoms is too low, by up to about half where that atom is much the lighter. Reactants and products are each at their lowest found, and apart, from runs that aren't among those timed here. For a metal complex that any cycle doses, a whole silane, H2, O2, O3 and N2O, that is only among the forms in which it lands from the gas. Atoms count as bonded within 1.22 times the sum of their covalent radii plus 0.1 Å, and hollows of different stacking aren't told apart.", "search": "The learned potential PET-MAD began 18 scans and 40 guesses with the bonds half made, and refined the lowest, which it also tried at 24 other places. Another learned potential climbed from 32 copies of the lowest tops. DFT tried 3 of the lowest paths, and a lower one may exist. Moves between sites and conformers are taken to be faster than the step. One calculator jumped between all these structures, which is the likely cause of any warning on its trajectory's energy.", "known_errors": ["Against 15 barriers of small molecules on Ru, Rh, Ir and NiAl, derived from measurements (three are those of functionals that match molecular beams, one of them RPBE), the mean absolute error was 0.41 eV (46% of the mean size) in rev-vdW-DF2, 0.50 (55%) in r²SCAN+rVV10, 0.35 (39%) in optB88-vdW and 0.16 (18%) in RPBE. On average rev-vdW-DF2 put the 7 from the gas 0.56 eV (77%) too low, the 5 splittings on the surface 0.29 eV (31%) too low and the 3 recombinations 0.28 eV (22%) too high. In rev-vdW-DF2, 29 differences between them of over 0.2 eV (0.87 on average) were 58% off, and 86% had the right sign. So rev-vdW-DF2 missed our pass mark (0.2 eV and 25%, with differences under 50% off and 85% right in sign). RPBE met it. Trends between faces are barely tested. No measured case had a halogen, a precursor or a large ligand, or was on Mo or a silicide.", "In all 26 whole reactions that were checked against tabulated enthalpies (of metal halides, carbonyls and RuO₄), all four methods put the way from the gaseous precursor to the film too far uphill, by a mean 1.6 to 1.9 eV a molecule (47% to 57% of the mean size). Their spread doesn't show this error, and how it's shared among the steps is unknown.", "A random 162 steps were searched again on PET-MAD alone, about three times as hard and from another seed. In rev-vdW-DF2 its top was over 0.1 eV lower (about 14% of a typical barrier) in 24, and that much higher in 11. Only 10 of the lower ones were converged saddles that lead to the products, and those were at most 0.5 eV lower.", "As a test of the program alone, VASP made r²SCAN+rVV10 single points on the same structures for 1099 steps of smaller fragments without spin. Its barriers differed from our DFT code's by a mean 0.004 eV (0.6% of their mean size), and by at most 0.03."], "outcome": "On the lowest proposed path DFT couldn't converge this step's saddle, so the barrier is only an estimate, which may be too high or too low. The top is no stationary point: DFT relaxed it with its reacting coordinates held where PET-MAD's path was highest, and with springs on any other bond within the adsorbate that was about to part. ", "reaction_energy_eV": {"rev-vdW-DF2": -0.53, "r²SCAN+rVV10": -0.61, "optB88-vdW": -0.48, "RPBE": -0.7, "range": "0.22 eV, 38% of their mean size (0.13 eV without RPBE)", "signs": "agree"}, "in_rev-vdW-DF2": {"apart": {"RuCl2(CO)3*": "Ru to 3 Ru; C to 1 Ru (×2); Cl to 2 Ru (×2)", "Si*": "Si to 3 Ru", "RuCl(CO)3*": "Ru to 3 Ru; C to 1 Ru (×2); C to 3 Ru; Cl to 1 Ru", "SiCl*": "Si to 3 Ru"}, "at_the_top": {"bonds_to_the_slab_Å": {"Ru1–Ru(s)": [2.69, 2.75, 2.93], "C4–Ru(s)": [2.04], "O5–Ru(s)": [2.32], "C6–Ru(s)": [2.02], "O7–Ru(s)": [2.38], "Cl8–Ru(s)": [2.71], "Cl9–Ru(s)": [2.46, 2.52], "Si10–Ru(s)": [2.34, 2.34, 2.49]}, "own_bonds_Å": {"Ru1–C2": 1.91, "C2–O3": 1.15, "Ru1–C4": 1.95, "C4–O5": 1.23, "Ru1–C6": 1.97, "C6–O7": 1.23, "Ru1–Cl9": 2.69, "Cl8–Si10": 2.19}, "bader_charge_e": -0.83, "bader_charges_e": {"Ru1": 0.62, "C2": 0.92, "O3": -1.09, "C4": 0.58, "O5": -1.1, "C6": 0.59, "O7": -1.1, "Cl8": -0.64, "Cl9": -0.46, "Si10": 0.84}, "work_function_eV": {"clean": 5.29, "with_it": 5.44}, "d_band_centre_of_the_bonded_atoms_when_clean_eV": -1.46, "largest_move_of_a_slab_atom_Å": 0.12, "wavenumbers_cm-1": "32i 41 48 64 70 78 92 110 113 119 127 145 217 232 233 243 262 357 387 395 406 422 426 448 455 513 595 1511 1530 1986", "structure_Å": "Ru1 0.00 0.00 2.28; C2 -0.21 0.17 4.17; O3 -0.39 0.33 5.30; C4 -0.40 1.86 1.87; O5 -0.87 2.94 2.23; C6 -1.80 -0.67 1.87; O7 -2.96 -0.75 2.26; Cl8 2.80 1.25 2.78; Cl9 1.31 -2.35 2.08; Si10 4.48 2.21 1.77; Ru(s) -1.12 -1.03 -0.01; Ru(s) 0.27 1.39 -0.01; Ru(s) 1.59 -1.01 0.03; Ru(s) -1.11 3.70 0.05; Ru(s) -3.82 -0.99 0.05; Ru(s) 2.91 1.31 0.07; Ru(s) 0.26 -3.36 0.03; Ru(s) 5.76 1.28 0.05; Ru(s) 4.31 3.79 0.05"}}, "notes": ["Whatever has over nine atoms other than H is in a wider cell than the rest. Each energy is taken against its own cell's clean slab.", "Past the top further bonds part, to give Ru(CO)3* + SiCl* + Cl*, so the path doesn't end at the equation's products, and any backward rate follows only from detailed balance."], "notes_on_the_results": {"doubts": ["RuCl(CO)3* has a ligand that touches its Ru only by another atom than the usual C, which is 2.65 Å away."]}, "run_times": ["a search for a fragment's poses with the learned potential PET-MAD (109 atoms): 1,861 s on 16 vCPUs (AMD EPYC).", "a search for a step's saddles with the learned potential PET-MAD (110 atoms): 2,460 s on 16 vCPUs (AMD EPYC).", "rev-vdW-DF2 search for a saddle and its ends in our DFT code, with the learned potential PET-MAD choosing the steps, 2 runs (110 atoms): 2,484 to 11,545 s each on 16 vCPUs (AMD EPYC, Intel Xeon).", "rev-vdW-DF2 relaxation of a slab in our DFT code (100 atoms): 82 s on 16 vCPUs (AMD EPYC).", "rev-vdW-DF2 single point on a slab in our DFT code, with a search for lower electronic states, 3 runs (100 to 110 atoms): 47 to 779 s each on 16 vCPUs (AMD EPYC).", "r²SCAN+rVV10 single point on a slab in our DFT code, with a search for lower electronic states, 2 runs (100 to 110 atoms): 266 to 1,309 s each on 16 vCPUs (AMD EPYC, Intel Xeon).", "optB88-vdW single point on a slab in our DFT code, with a search for lower electronic states, 2 runs (100 to 110 atoms): 78 to 260 s each on 16 vCPUs (AMD EPYC, Intel Xeon).", "RPBE single point on a slab in our DFT code, with a search for lower electronic states, 2 runs (100 to 110 atoms): 54 to 293 s each on 16 vCPUs (AMD EPYC, Intel Xeon).", "searches for saddles and their ends with a learned potential, and not DFT (110 atoms): 12 s on one shared H100.", "rev-vdW-DF2 force constants of an adsorbate by finite differences in our DFT code, 2 runs (110 atoms): 920 to 2,404 s each on 16 vCPUs (AMD EPYC, Intel Xeon)."]}